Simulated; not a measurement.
{"formula": "Fe11Ge5", "space_group": "P4/mmm", "property": "relaxed structure and formation energy", "method": {"name": "r²SCAN", "program": "dft", "known_error": "On magnetic metals in our tests, it missed measured formation enthalpies by 0.08 eV per atom and volumes by 2% on average. Its competing phases and elements may have used any of our builds. Put on one zero, their energies agreed within 0.13 meV per atom in nine of ten, but about one magnetic run in fifty ended in another state."}, "notes": ["A learned potential took the relaxation's first steps, and DFT finished it. No distortion of lower symmetry was looked for, except any that an order of spins or orbitals brings, so the crystal may be unstable against one.", "The hull is built from a list of measured and predicted phases of these elements, in the same method. Most of those were relaxed by a learned potential and then loosely by DFT, which in a few left the potential's cell as it was.", "In our tests the cohesive energies of 22 transition metals missed by 0.4 eV per atom on average, and a compound carries its elements' errors in proportion.", "The states at the Fermi level are averaged over about 0.1 eV.", "A label such as Fe1 counts that element's sites, in the structure's order.", "The formation energy is relative to ferromagnetic bcc Fe and diamond Ge.", "r²SCAN puts the magnetic metals Cr, Fe and Co too low in energy beside many of their compounds, so one that has been made can seem unstable, most of all where that element is among its competing phases. In our tests, the formation energies of CoSb, Co₂P, Zr₂Co, HfCo₂, FeGe, FeSi and Cr₃Si lay about 0.1 to 0.2 eV per atom above measured ones, but those of Pt's alloys with Cr or Fe (CrPt₃, FePt, FePt₃ and Fe₃Pt) lay about as far below.", "r²SCAN can give a metal moments that are too large, or that the real one lacks, and can choose the wrong order."], "values": {"formation_energy_eV_per_atom": 0.044, "energy_above_hull_meV_per_atom": 113, "cohesive_energy_eV_per_atom": 4.38, "band_gap_eV": 0.0, "states_at_fermi_level_per_eV_per_atom": 0.39, "unenhanced_sommerfeld_coefficient_mJ_per_K2_per_mol_of_atoms": 0.92, "density_g_per_cm3": 8.06, "volume_Å3_per_atom": 12.58, "magnetic_order": "ferromagnetic", "kind_of_order_is_decided_in_this_method": true, "net_moment_μB_per_formula_unit": 28.86, "dimensions_of_bonding": 3, "is_polar": false, "nearest_neighbours_Å": {"Fe–Ge": 2.6, "Ge–Ge": 2.61}, "neighbours": {"Fe1 and Fe2": "4 Ge at 2.61 Å and 8 Fe at 2.61 to 2.62 Å [cuboctahedron]", "Fe3": "5 Ge (1 at 2.60, 1 at 2.61 and 3 at 2.62 Å) and 7 Fe (6 at 2.61 and 1 at 2.62 Å) [cuboctahedron]", "Ge1 and Ge3": "12 Fe at 2.60 to 2.61 Å [cuboctahedron]", "Ge2": "4 Ge at 2.61 Å and 8 Fe at 2.62 Å [cuboctahedron]", "Ge4": "10 Fe (2 at 2.61 and 8 at 2.62 Å) and 2 Ge at 2.61 Å [cuboctahedron]"}, "lowest_mixture_of_other_formulas": [{"formula": "Fe3Ge", "space_group": "Pm-3m", "share_of_atoms": 0.917, "formation_energy_eV_per_atom": -0.075, "structure_is_from": "the Materials Project"}, {"formula": "Ge", "share_of_atoms": 0.083}], "energy_above_that_mixture_meV_per_atom": 113}, "structure": {"cell": {"a": 5.215, "c": 7.402}, "sites": [["Fe", "1a", 0, 0, 0], ["Fe", "2e", 0, 0.5, 0.5], ["Fe", "8r", 0.2499, 0.2499, 0.2513], ["Ge", "1b", 0, 0, 0.5], ["Ge", "1c", 0.5, 0.5, 0], ["Ge", "1d", 0.5, 0.5, 0.5], ["Ge", "2f", 0, 0.5, 0]], "relaxed_in": "r²SCAN", "before_relaxation": {"source": "a guess, made by putting other elements into another crystal's structure, and relaxing or resizing it with learned potentials", "space_group": "Pm-3m", "cell": {"a": 5.792}, "sites": [["Fe", "3c", 0, 0.5, 0.5], ["Fe", "8g", 0.2491, 0.2491, 0.2491], ["Ge", "1a", 0, 0, 0], ["Ge", "1b", 0.5, 0.5, 0.5], ["Ge", "3d", 0.5, 0, 0]]}}, "notes_on_the_results": {"notes": ["The crystal's relaxation began in space group Pm-3m with 16 atoms in the primitive cell, and didn't keep that symmetry.", "Another structure of this formula, one built by analogy with a form of Fe₁₁Si₅, in space group Pm-3m, lies 37 meV per atom above the crystal."]}, "run_times": {"relaxation_and_ground_state": ["The learned potential PET-OMat, first guess at the structure, which DFT may not use (16 atoms): 10 s on 4 vCPUs (Intel Xeon).", "r²SCAN single point, 14 runs (16 atoms): from 8 s (256 k-points, light settings) to 52 s (256 k-points, spin-polarised, light settings) on 4 vCPUs (AMD EPYC), summing to 5.8 min.", "r²SCAN single point, 57 runs (spin-polarised): from 10 s to 65 s (both of those: 16 atoms, 256 k-points, light settings) on 16 vCPUs (AMD EPYC), summing to 25 min.", "r²SCAN relaxation, 12 runs (spin-polarised): from 11 s (16 atoms, 256 k-points, 6 steps) to 1.8 min (32 atoms, 100 k-points, 14 steps) on 16 vCPUs (AMD EPYC), summing to 8.7 min.", "r²SCAN single point, 2 runs (16 atoms, 256 k-points, spin-polarised, light settings): 33 to 45 s each on 4 vCPUs (AMD EPYC).", "r²SCAN single point with band energies (16 atoms, 490 k-points, bands at 123 k-points, spin-polarised): 30 s on 16 vCPUs (AMD EPYC).", "Together these used 9.7 vCPU-hours."]}}